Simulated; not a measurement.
{"formula": "K3Ce3ThSe8", "space_group": "R-3m", "property": "electric field gradients and quadrupole couplings", "method": {"name": "r²SCAN+rVV10", "program": "dft", "known_error": "In our tests on 74 crystals, none a known magnet or with a U, 83 quadrupole couplings lay typically 10% from the measured ones, but small ones can be far off, and in four salts with nearly degenerate d orbitals Fe's Mössbauer splittings were mostly 1.6 to 3 times too large."}, "notes": ["The gradients are for atoms at rest. Vzz is the tensor's principal value of largest size. A coupling is the size of eQVzz/h, for the isotope's tabulated quadrupole moment Q (Stone, IAEA, INDC(NDS)-0833, 2021). A site's number counts its element's sites in the structure's order.", "Spin–orbit coupling is left out, which can move the gradients at and beside Ce and Th. In our tests it moved some heavy elements' by next to nothing, and Bi's in Bi₂Se₃ by over half.", "We haven't compared a gradient at Th with measurement, so the known error doesn't cover it.", "The gradients are those of the magnetic state, whose order, uneven filling of the orbitals or slight distortion can give a site a gradient or an asymmetry that the structure's symmetry forbids. Where it makes a site's atoms differ, the largest is given. An NQR line leaves out the hyperfine field of that order, which would split it.", "The remaining notes are on the crystal's structure and ground state.", "r²SCAN leaves the 4f electron of trivalent Ce at the Fermi level, which can make an insulator a metal. A partly filled 4f shell has several states in r²SCAN, and a calculation can end in one that is up to 0.1 eV per atom above the lowest.", "r²SCAN+rVV10 can choose the wrong magnetic order, or give one to a crystal that really has none."], "caution": "The crystal's structure or ground state is in some doubt; see the notes after the results.", "structure": {"cell": {"a": 8.694, "c": 22.773}, "sites": [["K", "9d", 0.5, 0, 0.5], ["Ce", "9e", 0.5, 0, 0], ["Th", "3a", 0, 0, 0], ["Se", "6c", 0, 0, 0.2624], ["Se", "18h", 0.1631, 0.8369, 0.0695]], "relaxed_in": "r²SCAN+rVV10", "starting_structure": "a calculated one from the Alexandria database"}, "values": {"sites": {"K": {"Vzz_1e21_V_per_m2": -1.01, "asymmetry": 0.21, "Vzz_axis": "along c", "isotope": "39K", "quadrupole_coupling_size_MHz": 1.47, "highest_NQR_line_MHz": 0.741}, "Ce": {"Vzz_1e21_V_per_m2": null}, "Th": {"Vzz_1e21_V_per_m2": 12.1, "asymmetry": 0.0, "isotope": "229Th", "quadrupole_coupling_size_MHz": 909, "highest_NQR_line_MHz": 273}, "Se1": {"Vzz_1e21_V_per_m2": 1.06, "asymmetry": 0.01}, "Se2": {"Vzz_1e21_V_per_m2": -1.89, "asymmetry": 0.67}}}, "ground_state": {"method": "r²SCAN+rVV10", "program": "dft", "energy_above_hull_meV_per_atom": 24, "magnetic_order": "ferrimagnetic", "kind_of_order_is_decided_in_this_method": false}, "notes_on_the_results": {"notes": ["In 10²¹ V/m², Vzz comes out as +4.02 (asymmetry 0.18) at Ce. That isn't given as a value, since the f shell may be partly filled, and this calculation can't be relied on for which of its orbitals are filled.", "The remaining notes are on the crystal's structure and ground state.", "The magnetic order is undecided, since the lowest states are too close to rank with confidence.", "Beside the open 4f shell of trivalent Ce, the gap in r²SCAN+rVV10 usually opens at the 4f levels, and one of this size was typically a third of HSE06's in our tests."]}, "run_times": {"this_property": ["r²SCAN+rVV10 single point with electric field gradients (15 atoms, 108 k-points, spin-polarised): 1.7 min on 16 vCPUs (AMD EPYC)."]}}